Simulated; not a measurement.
{"formula": "Ca3IrIn3Sn2", "space_group": "P-62m", "property": "Mössbauer parameters", "of": {"nucleus": "193Ir"}, "method": {"name": "r²SCAN", "program": "dft", "known_error": "These runs use's own PAW data, which differ from the ground state's."}, "notes": ["Spin–orbit coupling is left out, which can move the gradients at and beside Ir, In and Sn. In our tests it moved some heavy elements' by next to nothing, and Bi's in Bi₂Se₃ by over half."], "values": {"sites": {"Ir": {"isomer_shift_mm_per_s": -0.11, "quadrupole_splitting_mm_per_s": 0.37, "Vzz_1e21_V_per_m2": 2.39, "asymmetry": 0, "Vzz_axis": "along c"}}}, "structure": {"cell": {"a": 7.605, "c": 4.499}, "sites": [["Ca", "3f", 0.3979, 0, 0], ["Ir", "1a", 0, 0, 0], ["In", "3g", 0.7676, 0, 0.5], ["Sn", "2d", "1/3", "2/3", 0.5]], "relaxed_in": "r²SCAN", "starting_structure": "a calculated one from the Alexandria database"}, "ground_state": {"method": "r²SCAN", "program": "dft", "energy_above_hull_meV_per_atom": 30, "magnetic_order": "none"}, "notes_on_the_results": {"notes": ["The parameters are for atoms at rest. Velocities are for the γ ray of 73 keV. The splitting has the sign of eQVzz, for the ground level's tabulated quadrupole moment Q of +751 mb (Stone, IAEA, INDC(NDS)-0833, 2021).", "At Ir, a coarser mesh of k-points changes the quadrupole splitting by 0.04 mm/s.", "By Löwdin's projections in the DFT code, Ir's d orbitals hold 8.25 electrons, and dxy + dx²−y² − (dxz + dyz)/2 − dz² is +0.16, with z along the axis of Vzz. These counts move charge from anions to cations, so they compare only between sites with like neighbours, and to about 0.03 electron. A positive imbalance makes Vzz more positive, but uneven p orbitals, which aren't counted, often outweigh it.", "The isomer shift is against Ir metal, from the density at the nucleus by a straight line that is fitted to the measured shifts of 7 sites. So few sites make the known error itself unsure, and five of them are complex ions, which we calculated in salts of our own choice."]}, "run_times": {"this_property": ["r²SCAN single point with electric field gradients (9 atoms, 2,178 k-points): 1.8 min on 4 vCPUs (Intel Xeon).", "r²SCAN single point with electric field gradients on a coarser k-mesh as a check (9 atoms, 1,134 k-points): 88 s on 4 vCPUs (Intel Xeon).", "r²SCAN single point (9 atoms, 539 k-points): 33 s on 4 vCPUs (AMD EPYC).", "Together these used 15 vCPU-minutes."]}}